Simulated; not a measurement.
{"step": "SiClN(CH3)2* → SiN(CH3)2* + Cl*", "face": "NiSi(010)", "about": "Part of a network of reactions for the thermal atomic layer deposition of NiSi on itself. The slab was cut from the crystal at rev-vdW-DF2's lattice (a = 5.156, b = 3.364, c = 5.600 Å), and is 6.7 Å thick, with its lowest 40% of atoms held and Ni and Si outermost. In rev-vdW-DF2 its surface energy is 16% above that of the lowest face that was tried, (111), at chemical potentials midway between those of the film's equilibria with its two neighbouring solids. In rev-vdW-DF2's tests of this slab with Cl, CO and an adatom, a finer k-mesh than the energies' moved an energy of adsorption by up to 0.01 eV (0.9%), a wider cell (where the site was the same) by 0.05 eV (3.9%), and more held layers by 0.03 eV (2.3%), where the percentages are of those energies' mean size. Large adsorbates in the wide cell also shift the top atoms sideways, by up to 0.5 Å, which those tests don't cover. ", "method": "Plane-wave PAW DFT in our DFT code. rev-vdW-DF2 made the structures and vibrations, from starts that learned potentials proposed, and r²SCAN+rVV10, optB88-vdW and RPBE are single points on those structures. optB88-vdW is close kin to rev-vdW-DF2, so their agreement shows little, and RPBE has no dispersion, so it binds large fragments too weakly. A star marks what is adsorbed. Each fragment is alone in its cell on a clean face, where a film that grows is crowded and rough. Energies are electronic, with no zero-point energy unless they say so. The slab is Ni40Si40, with its lowest 32 atoms held, in a cell of 1.16 nm² by 25 Å, with a dipole correction. Its k-mesh is 2×2 shifted for structures and 3×3 shifted for energies, which are extrapolated from a Gaussian smearing of 0.2 eV. Each energy had a search for lower electronic states. rev-vdW-DF2's also tested for a magnet, and the other methods have spin only where it found one. Wavenumbers are with the slab held still, so by the reduced mass the stretch of a bond to one of its atoms is too low, by up to about half where that atom is much the lighter. Reactants and products are each at their lowest found, and apart, from runs that aren't among those timed here. Atoms count as bonded within 1.22 times the sum of their covalent radii plus 0.1 Å, and hollows of different stacking aren't told apart.", "search": "The learned potential PET-MAD began 18 scans and 40 guesses with the bonds half made, and refined the lowest, which it also tried at 24 other places. Another learned potential climbed from 32 copies of the lowest tops. DFT tried 2 of the lowest paths, and a lower one may exist. Moves between sites and conformers are taken to be faster than the step. One calculator jumped between all these structures, which is the likely cause of any warning on its trajectory's energy.", "known_errors": ["Against 15 barriers of small molecules on Ru, Rh, Ir and NiAl, derived from measurements (three are those of functionals that match molecular beams, one of them RPBE), the mean absolute error was 0.41 eV (46% of the mean size) in rev-vdW-DF2, 0.50 (55%) in r²SCAN+rVV10, 0.35 (39%) in optB88-vdW and 0.16 (18%) in RPBE. On average rev-vdW-DF2 put the 7 from the gas 0.56 eV (77%) too low, the 5 splittings on the surface 0.29 eV (31%) too low and the 3 recombinations 0.28 eV (22%) too high. In rev-vdW-DF2, 29 differences between them of over 0.2 eV (0.87 on average) were 58% off, and 86% had the right sign. So rev-vdW-DF2 missed our pass mark (0.2 eV and 25%, with differences under 50% off and 85% right in sign). RPBE met it. Trends between faces are barely tested. No measured case had a halogen, a precursor or a large ligand, or was on Mo or a silicide.", "A random 162 steps were searched again on PET-MAD alone, about three times as hard and from another seed. In rev-vdW-DF2 its top was over 0.1 eV lower (about 14% of a typical barrier) in 24, and that much higher in 11. Only 10 of the lower ones were converged saddles that lead to the products, and those were at most 0.5 eV lower.", "As a test of the program alone, VASP made r²SCAN+rVV10 single points on the same structures for 1099 steps of smaller fragments without spin. Its barriers differed from our DFT code's by a mean 0.004 eV (0.6% of their mean size), and by at most 0.03."], "outcome": "The top is a saddle that was converged on DFT's forces, with a negative curvature along its mode. DFT relaxations from its two sides gave the structures before and after it. Those could stop at 0.05 eV/Å, so either may be a shelf and no true minimum.", "top_above_the_reactants_eV": {"rev-vdW-DF2": 0.71, "r²SCAN+rVV10": 0.81, "optB88-vdW": 0.75, "RPBE": 0.79, "range": "0.10 eV, 13% of their mean size (0.10 eV without RPBE)"}, "reaction_energy_eV": {"rev-vdW-DF2": 0.09, "r²SCAN+rVV10": 0.07, "optB88-vdW": 0.12, "RPBE": 0.19, "range": "0.12 eV, 102% of their mean size (0.05 eV without RPBE)", "signs": "agree"}, "rates": {"about": "By transition-state theory, at kT/h over the highest in free energy of the top and the two sides, with no tunnelling, diffusion or count of equivalent paths. Where two fragments meet, a constant is per site, and is to be multiplied by both coverages. The adsorbate's atoms vibrate harmonically on a rigid slab, with imaginary modes and those under 50 cm⁻¹ raised to that, which understates the entropy of what is loosely bound.", "°C": [200, 300, 400], "forward": {"rev-vdW-DF2_zero_point_change_to_the_top_eV": -0.04, "rev-vdW-DF2_prefactor_over_the_top_at_300_°C_per_s": "5.4e+12", "log10_rate_constant_per_s": {"rev-vdW-DF2": [5.6, 6.9, 7.8], "r²SCAN+rVV10": [4.5, 6.0, 7.0], "optB88-vdW": [5.2, 6.5, 7.5], "RPBE": [4.7, 6.2, 7.2], "range": [1.1, 0.9, 0.8], "range_without_RPBE": [1.1, 0.9, 0.8]}}, "backward": {"rev-vdW-DF2_zero_point_change_to_the_top_eV": -0.02, "rev-vdW-DF2_prefactor_over_the_top_at_300_°C_per_s": "3.1e+12", "log10_rate_constant_per_s": {"rev-vdW-DF2": [6.1, 7.2, 8.0], "r²SCAN+rVV10": [4.7, 6.1, 7.1], "optB88-vdW": [6.0, 7.2, 8.0], "RPBE": [6.3, 7.4, 8.1], "range": [1.6, 1.3, 1.0], "range_without_RPBE": [1.4, 1.1, 0.9]}}}, "in_rev-vdW-DF2": {"apart": {"SiClN(CH3)2*": "N to 1 Si; Si to 1 Ni and 2 Si", "SiN(CH3)2*": "N to 1 Si; Si to 1 Ni and 2 Si", "Cl*": "Cl to 1 Si"}, "along_the_path": {"before": {"eV_against_the_top_on_the_structures_mesh": -0.67, "parting_Si10–Cl11_Å": 2.11, "bonded": "N to 1 Si; Si to 1 Ni and 1 Si"}, "top": {"eV_against_the_top_on_the_structures_mesh": 0.0, "parting_Si10–Cl11_Å": 2.38, "bonded": "N to 1 Si; Si to 1 Ni and 3 Si; Cl to 1 Si"}, "after": {"eV_against_the_top_on_the_structures_mesh": -0.42, "parting_Si10–Cl11_Å": 3.12, "bonded": "N to 1 Si; Si to 1 Ni and 3 Si; Cl to 1 Si"}}, "at_the_top": {"bonds_to_the_slab_Å": {"N5–Si(s)": [1.99], "Si10–Ni(s)": [2.22], "Si10–Si(s)": [2.3, 2.76, 2.91], "Cl11–Si(s)": [2.57]}, "own_bonds_Å": {"C1–N5": 1.49, "N5–C6": 1.49, "N5–Si10": 1.98, "Si10–Cl11": 2.38}, "bader_charge_e": -0.47, "bader_charges_e": {"C1": 0.27, "N5": -1.45, "C6": 0.28, "Si10": 0.91, "Cl11": -0.64}, "work_function_eV": {"clean": 5.01, "with_it": 4.29}, "d_band_centre_of_the_bonded_atoms_when_clean_eV": -1.77, "largest_move_of_a_slab_atom_Å": 0.2, "wavenumbers_cm-1": "120i 87 97 124 149 173 205 218 240 284 291 344 366 399 469 849 993 1069 1087 1131 1183 1371 1395 1402 1422 1427 1439 2879 2918 2967 2999 3002 3003", "structure_Å": "C1 0.00 0.00 2.76; H2 -0.17 -0.51 3.72; H3 0.12 1.08 2.92; H4 0.92 -0.39 2.29; N5 -1.16 -0.25 1.85; C6 -2.40 0.19 2.54; H7 -2.56 -0.40 3.45; H8 -2.33 1.26 2.79; H9 -3.27 0.05 1.87; Si10 -1.19 -2.12 1.18; Cl11 -1.77 -4.09 2.37; Si(s) -0.83 0.55 0.07; Si(s) -0.82 -4.60 0.04; Si(s) -3.13 -1.94 -0.04; Ni(s) 0.58 -2.79 0.00"}}, "run_times": ["a search for a fragment's poses with the learned potential PET-MAD (91 atoms): 571 s on 16 vCPUs (AMD EPYC).", "a search for a step's saddles with the learned potential PET-MAD (91 atoms): 1,056 s on 16 vCPUs (Intel Xeon).", "rev-vdW-DF2 search for a saddle and its ends in our DFT code, with the learned potential PET-MAD choosing the steps (91 atoms): 521 s on 16 vCPUs (AMD EPYC).", "rev-vdW-DF2 relaxation of a slab in our DFT code (80 atoms): 40 s on 16 vCPUs (Intel Xeon).", "rev-vdW-DF2 single point on a slab in our DFT code, with a search for lower electronic states, 3 runs (80 to 91 atoms): 38 to 603 s each on 16 vCPUs (Intel Xeon).", "r²SCAN+rVV10 single point on a slab in our DFT code, with a search for lower electronic states, 2 runs (80 to 91 atoms): 186 to 477 s each on 16 vCPUs (AMD EPYC, Intel Xeon).", "optB88-vdW single point on a slab in our DFT code, with a search for lower electronic states, 2 runs (80 to 91 atoms): 35 to 164 s each on 16 vCPUs (AMD EPYC, Intel Xeon).", "RPBE single point on a slab in our DFT code, with a search for lower electronic states, 2 runs (80 to 91 atoms): 28 to 80 s each on 16 vCPUs (AMD EPYC, Intel Xeon).", "searches for saddles and their ends with a learned potential, and not DFT (91 atoms): 23 s on one shared H100.", "rev-vdW-DF2 force constants of an adsorbate by finite differences in our DFT code, 2 runs (91 atoms): 604 to 1,068 s each on 16 vCPUs (AMD EPYC, Intel Xeon)."]}